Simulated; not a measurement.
{"formula": "Y2RhAuGa4", "space_group": "Amm2", "property": "plasma frequency and Fermi velocity", "method": {"name": "r²SCAN", "program": "The DFT code and BoltzTraP2 26.3.1", "known_error": "In our tests on 28 metals, its plasma frequencies missed the measured ones by 13% in the median and were mostly too high, most of all in the magnets Fe and FeSn, at 1.7 and 2.6 times the measured."}, "notes": ["BoltzTraP2 interpolated the bands from 240 irreducible k-points. The sums over the Fermi surface are at 300 K, without spin–orbit coupling. The plasma frequency is Drude's, unscreened. All electrons are taken to have one mean free path λ, which isn't calculated. Correlations that make electrons heavier are left out."], "values": {"plasma_frequency_eV": 3.93, "rms_fermi_velocity_1e5_m_per_s": 5.44, "resistivity_times_mean_free_path_1e-16_ohm_m2": 18.2, "lowest_plasma_frequency_eV": 3.25, "highest_plasma_frequency_eV": 4.67, "resistivity_times_mean_free_path_along_best_axis_1e-16_ohm_m2": 13.0, "resistivity_times_mean_free_path_along_worst_axis_1e-16_ohm_m2": 25.9}, "structure": {"cell": {"a": 6.661, "b": 4.382, "c": 10.156}, "sites": [["Y", "2a", 0, 0, 0], ["Y", "2b", 0.5, 0, 0.172], ["Rh", "2a", 0, 0, 0.2868], ["Au", "2b", 0.5, 0, 0.8808], ["Ga", "4c", 0.1905, 0, 0.7122], ["Ga", "4c", 0.2977, 0, 0.4543]], "relaxed_in": "r²SCAN", "starting_structure": "a calculated one from the Open Quantum Materials Database"}, "ground_state": {"method": "r²SCAN", "program": "dft", "energy_above_hull_meV_per_atom": 44, "magnetic_order": "none"}, "notes_on_the_results": {"notes": ["The plasma frequency is 4.67 eV along b, 3.73 along c and 3.25 along a, with a root mean square of 3.93. On their own k-mesh, these sums have 0.37 states per eV and atom at the Fermi level.", "The resistivity times λ is 13.0 × 10⁻¹⁶ Ω m² along b, 20.2 along c and 25.9 along a, with a harmonic mean of 18.2."]}, "run_times": {"this_property": ["r²SCAN single point with band energies (8 atoms, 288 k-points, bands at 102 k-points): 38 s on 4 vCPUs (Intel Xeon).", "r²SCAN single point with band energies, 2 runs (8 atoms, 288 k-points): 16 s (bands at 240 k-points) and 18 s (bands at 320 k-points) on 16 vCPUs (AMD EPYC).", "BoltzTraP2, band interpolation and Boltzmann transport, 2 runs (8 atoms): 5 s (4 bands, 102 irreducible k-points) and 7 s (5 bands, 240 irreducible k-points) on 4 vCPUs (AMD EPYC).", "Together these used 12 vCPU-minutes."]}}